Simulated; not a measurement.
{"formula": "Y7Al", "space_group": "Fm-3m", "property": "plasma frequency and Fermi velocity", "method": {"name": "r²SCAN", "program": "The DFT code and BoltzTraP2 26.3.1", "known_error": "In our tests on 28 metals, its plasma frequencies missed the measured ones by 13% in the median and were mostly too high, most of all in the magnets Fe and FeSn, at 1.7 and 2.6 times the measured."}, "notes": ["BoltzTraP2 interpolated the bands from 511 irreducible k-points. The sums over the Fermi surface are at 300 K, without spin–orbit coupling. The plasma frequency is Drude's, unscreened. All electrons are taken to have one mean free path λ, which isn't calculated. Correlations that make electrons heavier are left out."], "values": {"plasma_frequency_eV": 2.23, "rms_fermi_velocity_1e5_m_per_s": 3.12, "resistivity_times_mean_free_path_1e-16_ohm_m2": 32.1}, "structure": {"cell": {"a": 9.948}, "sites": [["Y", "4a", 0, 0, 0], ["Y", "24d", 0, 0.25, 0.25], ["Al", "4b", 0.5, 0.5, 0.5]], "relaxed_in": "r²SCAN", "starting_structure": "a calculated one from the Alexandria database"}, "ground_state": {"method": "r²SCAN", "program": "dft", "energy_above_hull_meV_per_atom": 140, "magnetic_order": "none"}, "notes_on_the_results": {"notes": ["On their own k-mesh, these sums have 0.60 states per eV and atom at the Fermi level."]}, "run_times": {"this_property": ["r²SCAN single point with band energies, 3 runs (8 atoms, 6×6×6 k-mesh): from 11 s (bands at 20 k-points) to 16 s (bands at 84 k-points) on 4 vCPUs (Intel Xeon), summing to 42 s.", "r²SCAN single point with band energies, 6 runs (8 atoms, 6×6×6 k-mesh): from 8 s (bands at 220 k-points) to 17 s (bands at 320 k-points) on 16 vCPUs, summing to 72 s.", "BoltzTraP2, band interpolation and Boltzmann transport, 5 runs (8 atoms, 10 bands): from 4 s (20 irreducible k-points) to 10 s (511 irreducible k-points) on 4 vCPUs (AMD EPYC), summing to 27 s.", "Together these used 24 vCPU-minutes."]}}